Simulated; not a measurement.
{"formula": "Na2O2·8H2O", "space_group": "C2/c", "property": "relaxed structure and formation energy", "method": {"name": "r²SCAN+rVV10", "program": "dft", "known_error": "On molecular and organic crystals with hydrogen in our tests, none with a Hubbard U, it put 14 formation energies 0.1 eV per atom below their measured enthalpies, and made volumes 5% too small, on average. Its competing phases and elements may have used any of our builds. Put on one zero, their energies agreed within 0.13 meV per atom in nine of ten, but about one magnetic run in fifty ended in another state."}, "notes": ["The hull is built from a list of measured and predicted phases of these elements, in the same method. Most of those were relaxed by a learned potential and then loosely by DFT, which in a few left the potential's cell as it was.", "The formation energy leaves out zero-point energy, which matters with so much hydrogen.", "A label such as O1 counts that element's sites, in the structure's order.", "The formation energy is relative to bcc Na, O₂ molecules and H₂ molecules.", "Our list of phases has no other structure of this formula, so none was compared.", "The gap in r²SCAN+rVV10 is typically 20 to 30% too narrow, by our tests."], "values": {"formation_energy_eV_per_atom": -1.125, "energy_above_hull_meV_per_atom": 16, "cohesive_energy_eV_per_atom": 3.56, "band_gap_eV": 4.31, "gap_is_direct": false, "least_direct_gap_eV": 4.33, "density_g_per_cm3": 1.68, "volume_Å3_per_atom": 7.83, "magnetic_order": "none", "dimensions_of_bonding": 1, "is_polar": false, "nearest_neighbours_Å": {"O–H": 0.97, "O–O": 1.48, "Na–O": 2.35}, "neighbours": {"Na": "6 O at 2.35 to 2.46 Å [NaO₆ octahedron, angles 81 to 111°]", "O1": "1 O at 1.48 Å", "O2 and O3": "2 H at 0.98 to 1.01 Å (106 to 108° apart) and 1 Na at 2.37 to 2.40 Å", "O4 and O5": "2 H at 0.97 to 1.00 Å (105 to 109° apart) and 2 Na at 2.35 to 2.46 Å (Na–O–Na 93 to 96°)", "H1, H3, H4, H5 and H7": "1 O at 0.99 to 1.01 Å, facing 1 O at 1.56 to 1.71 Å (O–H···O 172 to 177°)", "H2 and H8": "1 O at 0.97 to 0.98 Å, facing 1 O at 1.84 to 1.89 Å (O–H···O 160 to 166°)", "H6": "1 O at 0.97 Å, facing 1 O at 2.40 Å (O–H···O 142°)"}, "shortest_distances_of_other_pairs_Å": {"Na–Na": 3.45}, "lowest_mixture_of_other_formulas": [{"formula": "Na2(OH)2·7H2O", "space_group": "P2_1/c", "share_of_atoms": 0.964, "formation_energy_eV_per_atom": -1.181, "structure_is_from": "the Materials Project"}, {"formula": "O2", "space_group": "C2/m", "share_of_atoms": 0.036, "formation_energy_eV_per_atom": -0.068, "structure_is_from": "the Materials Project"}], "energy_above_that_mixture_meV_per_atom": 16}, "structure": {"cell": {"a": 14.143, "b": 6.391, "c": 11.007, "beta": 118.23}, "sites": [["Na", "8f", 0.2014, 0.0057, 0.432], ["O", "8f", 0.0192, 0.4772, 0.6983], ["O", "8f", 0.0419, 0.1623, 0.4164], ["O", "8f", 0.1118, 0.1264, 0.7043], ["O", "8f", 0.1449, 0.3035, 0.014], ["O", "8f", 0.2128, 0.3404, 0.3438], ["H", "8f", 0.0215, 0.3075, 0.3753], ["H", "8f", 0.0688, 0.174, 0.5157], ["H", "8f", 0.0542, 0.0202, 0.6655], ["H", "8f", 0.0766, 0.2616, 0.7087], ["H", "8f", 0.081, 0.3689, 0.9347], ["H", "8f", 0.1195, 0.2583, 0.0771], ["H", "8f", 0.1441, 0.4136, 0.2855], ["H", "8f", 0.2375, 0.1307, 0.6923]], "relaxed_in": "r²SCAN+rVV10", "before_relaxation": {"source": "a measured one from the Crystallography Open Database", "space_group": "C2/c", "cell": {"a": 14.351, "b": 6.468, "c": 11.498, "beta": 118.42}, "sites": [["Na", "8f", 0.1997, 0.0045, 0.4319], ["O", "8f", 0.0205, 0.4837, 0.701], ["O", "8f", 0.0395, 0.1637, 0.4167], ["O", "8f", 0.1148, 0.1309, 0.712], ["O", "8f", 0.1429, 0.3131, 0.0073], ["O", "8f", 0.216, 0.3415, 0.35], ["H", "8f", 0.019, 0.296, 0.375], ["H", "8f", 0.058, 0.181, 0.494], ["H", "8f", 0.068, 0.04, 0.677], ["H", "8f", 0.085, 0.24, 0.711], ["H", "8f", 0.088, 0.37, 0.94], ["H", "8f", 0.125, 0.285, 0.059], ["H", "8f", 0.156, 0.404, 0.3], ["H", "8f", 0.249, 0.144, 0.68]]}}, "measured": ["Measured at 293 K: a = 14.351 Å, b = 6.468 Å, c = 11.498 Å and β = 118.42° (Grehl et al., Acta Crystallographica C, 1995; COD 2003594). The relaxed volume is 6.6% smaller. In the measured cell, the relaxed fractional coordinates put every atom but H within 0.10 Å of its measured place, and every H within 0.31 Å. A measured place of H is often rough, above all where it was found with X-rays, which hardly see H and put it too near the atom that it is bonded to."], "notes_on_the_results": {"notes": ["DFT reaches this structure both by itself and after a learned potential has taken the relaxation's first steps. No distortion of lower symmetry was looked for, except any that an order of spins or orbitals brings, so the crystal may be unstable against one.", "Its volume ends 7% smaller than in the measured structure from which it began. The calculation leaves out thermal and zero-point expansion.", "Through its 6 O, Na shares edges with 2 Na.", "The strongest bonds, judged by their lengths, form chains and separate O₂ groups, and the shortest contact between those is O–H at 1.56 Å. Between atoms other than H it is O–O at 2.57 Å.", "The relaxed crystal is itself among the listed phases, one from the Materials Project, and the Materials Project or the COD lists a sample in its space group.", "No moments survive from a start with parallel spins.", "The band gap is indirect, from a point near k = (0.64, 0, −0.58) to Γ. The least direct gap lies at Γ. Here k is in the reciprocal axes of the conventional cell."]}, "run_times": {"relaxation_and_ground_state": ["The learned potential PET-MAD, first guess at the structure, which DFT may not use (56 atoms): 14 s on 4 vCPUs (Intel Xeon).", "r²SCAN+rVV10 single point, 2 runs (56 atoms, 24 k-points, spin-polarised): 10 to 13 s each on 16 vCPUs (AMD EPYC).", "r²SCAN+rVV10 relaxation, 4 runs (56 atoms): from 10 s (15 k-points, 8 steps) to 18 s (100 k-points, 2 steps) on 16 vCPUs (AMD EPYC), summing to 58 s.", "r²SCAN+rVV10 single point with band energies, 2 runs (56 atoms, 24 k-points): 20 s (bands at 38 k-points) and 27 s (bands at 79 k-points) on 16 vCPUs (Intel Xeon).", "Together these used 35 vCPU-minutes."]}}